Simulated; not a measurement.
{"formula": "MnSbO4", "space_group": "Pbcn", "property": "Bader charges", "method": {"name": "r²SCAN+U (U = 1.7 eV on Mn), with Bader's analysis of the density", "program": "our DFT code", "known_error": "In our tests on over 100 crystals, our DFT code's and VASP's mean charges of an element differed by 0.01 e in the median, and by about 0.3 e at most, in perchlorates, where our DFT code's match a calculation with all the electrons."}, "notes": ["Sites are numbered by element in the order of the structure's list, and are given only where an element's atoms differ by 0.05 e or more.", "A Bader charge is not an oxidation state: in a salt it's usually smaller, and in an alloy it also counts how the atoms share the space.", "Our own script averages the atoms' charges, and gives any maximum of the density on a bond between two like atoms of a non-metal or metalloid to those atoms.", "The values leave out spin–orbit coupling.", "The remaining notes are on the crystal's structure and ground state.", "In our tests on oxides, the gap in r²SCAN with a U missed measured ones by 0.5 eV on average, and was about as often too wide as too narrow.", "r²SCAN+U can choose the wrong magnetic order, or give one to a crystal that really has none."], "caution": "The crystal's structure or ground state is in some doubt; see the notes after the results.", "structure": {"cell": {"a": 4.654, "b": 5.591, "c": 10.274}, "sites": [["Mn", "4a", 0, 0, 0], ["Sb", "4c", 0, 0.2957, 0.25], ["O", "8d", 0.1994, 0.2554, 0.0832], ["O", "8d", 0.2349, 0.0278, 0.3293]], "relaxed_in": "r²SCAN+U (U = 1.7 eV on Mn)", "starting_structure": "a calculated one from the Alexandria database"}, "values": {"mean_charges_e": {"Mn": 1.9, "Sb": 3.1, "O": -1.25}, "charges_of_unlike_sites_e": {"O1": -1.21, "O2": -1.28}, "mean_basin_volumes_Å3": {"Mn": 8.0, "Sb": 8.9, "O": 12.5}}, "ground_state": {"method": "r²SCAN+U", "program": "our DFT code", "energy_above_hull_meV_per_atom": 11, "magnetic_order": "ferromagnetic", "kind_of_order_is_decided_in_this_method": false}, "notes_on_the_results": {"notes": ["The remaining notes are on the crystal's structure and ground state.", "The crystal lies 11 meV per atom above another structure of this formula, one built by analogy with a form of CrSbO₄, in space group Cmmm.", "The magnetic order is undecided, since the lowest states are too close to rank with confidence.", "The gap depends on the order: in r²SCAN+U and on the same k-points, another state, with opposed spins and no net moment, has a gap that is 0.23 eV wider."]}, "run_times": {"this_property": ["Our DFT code, r²SCAN+U single point with Bader charges (24 atoms, 168 k-points, spin-polarised): 41 s on 16 vCPUs (AMD EPYC)."]}}